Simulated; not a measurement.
{"step": "SiI2OC(CH3)(CHC(CH3)(O))* → SiIOC(CH3)(CHC(CH3)(O))* + I*", "face": "NiSi(010)", "about": "Part of a network of reactions for the thermal atomic layer deposition of NiSi on itself. The slab was cut from the crystal at rev-vdW-DF2's lattice (a = 5.156, b = 3.364, c = 5.600 Å), and is 6.7 Å thick, with its lowest 40% of atoms held and Ni and Si outermost. In rev-vdW-DF2 its surface energy is 16% above that of the lowest face that was tried, (111), at chemical potentials midway between those of the film's equilibria with its two neighbouring solids. In rev-vdW-DF2's tests of this slab with Cl, CO and an adatom, a finer k-mesh than the energies' moved an energy of adsorption by up to 0.01 eV (0.9%), a wider cell (where the site was the same) by 0.05 eV (3.9%), and more held layers by 0.03 eV (2.3%), where the percentages are of those energies' mean size. Large adsorbates in the wide cell also shift the top atoms sideways, by up to 0.5 Å, which those tests don't cover. ", "method": "Plane-wave PAW DFT in our DFT code. rev-vdW-DF2 made the structures and vibrations, from starts that learned potentials proposed, and r²SCAN+rVV10, optB88-vdW and RPBE are single points on those structures. optB88-vdW is close kin to rev-vdW-DF2, so their agreement shows little, and RPBE has no dispersion, so it binds large fragments too weakly. A star marks what is adsorbed. Each fragment is alone in its cell on a clean face, where a film that grows is crowded and rough. Energies are electronic, with no zero-point energy unless they say so. The slab is Ni60Si60, with its lowest 48 atoms held, in a cell of 1.73 nm² by 25 Å, with a dipole correction. Its k-mesh is 2×2 shifted for structures and 3×3 shifted for energies, which are extrapolated from a Gaussian smearing of 0.2 eV. Each energy had a search for lower electronic states. rev-vdW-DF2's also tested for a magnet, and the other methods have spin only where it found one. Wavenumbers are with the slab held still, so by the reduced mass the stretch of a bond to one of its atoms is too low, by up to about half where that atom is much the lighter. Reactants and products are each at their lowest found, and apart, from runs that aren't among those timed here. Atoms count as bonded within 1.22 times the sum of their covalent radii plus 0.1 Å, and hollows of different stacking aren't told apart.", "search": "The learned potential PET-MAD began 18 scans and 40 guesses with the bonds half made, and refined the lowest, which it also tried at 24 other places. Another learned potential climbed from 32 copies of the lowest tops. DFT tried 4 of the lowest paths, and a lower one may exist. Moves between sites and conformers are taken to be faster than the step. One calculator jumped between all these structures, which is the likely cause of any warning on its trajectory's energy.", "known_errors": ["Against 15 barriers of small molecules on Ru, Rh, Ir and NiAl, derived from measurements (three are those of functionals that match molecular beams, one of them RPBE), the mean absolute error was 0.41 eV (46% of the mean size) in rev-vdW-DF2, 0.50 (55%) in r²SCAN+rVV10, 0.35 (39%) in optB88-vdW and 0.16 (18%) in RPBE. On average rev-vdW-DF2 put the 7 from the gas 0.56 eV (77%) too low, the 5 splittings on the surface 0.29 eV (31%) too low and the 3 recombinations 0.28 eV (22%) too high. In rev-vdW-DF2, 29 differences between them of over 0.2 eV (0.87 on average) were 58% off, and 86% had the right sign. So rev-vdW-DF2 missed our pass mark (0.2 eV and 25%, with differences under 50% off and 85% right in sign). RPBE met it. Trends between faces are barely tested. No measured case had a halogen, a precursor or a large ligand, or was on Mo or a silicide.", "A random 162 steps were searched again on PET-MAD alone, about three times as hard and from another seed. In rev-vdW-DF2 its top was over 0.1 eV lower (about 14% of a typical barrier) in 24, and that much higher in 11. Only 10 of the lower ones were converged saddles that lead to the products, and those were at most 0.5 eV lower.", "As a test of the program alone, VASP made r²SCAN+rVV10 single points on the same structures for 1099 steps of smaller fragments without spin. Its barriers differed from our DFT code's by a mean 0.004 eV (0.6% of their mean size), and by at most 0.03."], "outcome": "The top is a saddle that was converged on DFT's forces, with a negative curvature along its mode. DFT relaxations from its two sides gave the structures before and after it. Those could stop at 0.05 eV/Å, so either may be a shelf and no true minimum.", "top_above_the_reactants_eV": {"rev-vdW-DF2": 0.21, "r²SCAN+rVV10": 0.23, "optB88-vdW": 0.18}, "reaction_energy_eV": {"rev-vdW-DF2": -0.78, "r²SCAN+rVV10": -0.96, "optB88-vdW": -0.68, "signs": "agree"}, "rates": {"about": "By transition-state theory, at kT/h over the highest in free energy of the top and the two sides, with no tunnelling, diffusion or count of equivalent paths. Where two fragments meet, a constant is per site, and is to be multiplied by both coverages. The adsorbate's atoms vibrate harmonically on a rigid slab, with imaginary modes and those under 50 cm⁻¹ raised to that, which understates the entropy of what is loosely bound.", "°C": [200, 300, 400], "forward": {"rev-vdW-DF2_zero_point_change_to_the_top_eV": 0.0, "rev-vdW-DF2_prefactor_over_the_top_at_300_°C_per_s": "2.8e+12", "log10_rate_constant_per_s": {"rev-vdW-DF2": [10.2, 10.6, 10.9], "r²SCAN+rVV10": [10.0, 10.4, 10.7], "optB88-vdW": [10.5, 10.8, 11.1], "RPBE": [5.8, 7.0, 7.8], "range": [4.7, 3.8, 3.3], "range_without_RPBE": [0.5, 0.4, 0.4]}}, "backward": {"rev-vdW-DF2_zero_point_change_to_the_top_eV": 0.02, "rev-vdW-DF2_prefactor_over_the_top_at_300_°C_per_s": "7.9e+12", "log10_rate_constant_per_s": {"rev-vdW-DF2": [2.2, 4.1, 5.4], "r²SCAN+rVV10": [0.1, 2.4, 3.9], "optB88-vdW": [3.6, 5.2, 6.4], "RPBE": [2.0, 3.9, 5.3], "range": [3.5, 2.8, 2.5], "range_without_RPBE": [3.5, 2.8, 2.5]}}}, "in_rev-vdW-DF2": {"apart": {"SiI2OC(CH3)(CHC(CH3)(O))*": "C to 1 Si; O to 1 Si; C to 1 Ni; Si to 1 Si; I to 1 Ni (×2)", "SiIOC(CH3)(CHC(CH3)(O))*": "C to 1 Ni and 1 Si; O to 1 Si (×2); C to 1 Ni; C to 1 Si; Si to 2 Ni and 2 Si", "I*": "I to 1 Ni and 2 Si"}, "along_the_path": {"before": {"eV_against_the_top_on_the_structures_mesh": -0.19, "parting_Si15–I17_Å": 2.58, "bonded": "C to 1 Si; O to 1 Si; C to 1 Ni; Si to 2 Ni; I to 1 Si; I to 1 Ni"}, "top": {"eV_against_the_top_on_the_structures_mesh": 0.0, "parting_Si15–I17_Å": 3.23, "bonded": "C to 1 Si; O to 1 Si; Si to 2 Ni; I to 1 Si; I to 1 Ni"}, "after": {"eV_against_the_top_on_the_structures_mesh": -0.01, "parting_Si15–I17_Å": 3.52, "bonded": "C to 1 Si; O to 1 Si; Si to 2 Ni; I to 1 Si; I to 2 Ni"}}, "at_the_top": {"bonds_to_the_slab_Å": {"C5–Si(s)": [2.02], "O6–Si(s)": [1.67], "Si15–Ni(s)": [2.17, 2.33], "I16–Si(s)": [3.04], "I17–Ni(s)": [2.57]}, "own_bonds_Å": {"C1–C5": 1.53, "C5–O6": 1.44, "C5–C7": 1.5, "C7–C9": 1.36, "C9–C10": 1.5, "C9–O14": 1.38, "O14–Si15": 1.67, "Si15–I16": 2.58}, "bader_charge_e": -1.31, "bader_charges_e": {"C1": 0.03, "C5": -0.03, "O6": -1.32, "C7": -0.07, "C9": 0.5, "C10": 0.04, "O14": -1.36, "Si15": 1.44, "I16": -0.37, "I17": -0.29}, "work_function_eV": {"clean": 5.02, "with_it": 4.62}, "d_band_centre_of_the_bonded_atoms_when_clean_eV": -1.77, "largest_move_of_a_slab_atom_Å": 0.43, "wavenumbers_cm-1": "25i 23 32 46 68 79 96 112 123 169 190 195 218 219 232 260 280 332 343 369 432 469 544 608 671 706 814 843 909 952 1002 1009 1017 1058 1140 1150 1285 1345 1361 1410 1412 1422 1425 1571 2910 2932 2980 2980 3010 3037 3055", "structure_Å": "C1 0.00 0.00 2.82; H2 -0.04 -0.65 3.71; H3 -1.03 0.15 2.45; H4 0.41 0.98 3.11; C5 0.86 -0.65 1.74; O6 0.26 -1.92 1.42; C7 2.27 -0.81 2.22; H8 2.80 0.13 2.39; C9 2.86 -1.89 2.80; C10 4.19 -1.85 3.49; H11 4.87 -2.60 3.06; H12 4.06 -2.09 4.55; H13 4.66 -0.86 3.40; O14 2.27 -3.13 2.89; Si15 2.22 -4.30 1.70; I16 3.69 -6.16 2.75; I17 -0.70 -5.45 2.43; Si(s) 0.64 0.44 0.05; Si(s) 0.44 -2.69 -0.05; Ni(s) 2.62 -3.57 -0.30; Ni(s) 0.58 -5.05 0.23; Si(s) 4.61 -6.61 -0.11"}}, "notes": ["Whatever has over nine atoms other than H is in a wider cell than the rest. Each energy is taken against its own cell's clean slab."], "run_times": ["a search for a fragment's poses with the learned potential PET-MAD (137 atoms): 1,690 s on 16 vCPUs (AMD EPYC).", "a search for a step's saddles with the learned potential PET-MAD (137 atoms): 1,129 s on 16 vCPUs (AMD EPYC).", "rev-vdW-DF2 search for a saddle and its ends in our DFT code, with the learned potential PET-MAD choosing the steps, 2 runs (137 atoms): 914 to 3,152 s each on 16 vCPUs (AMD EPYC, Intel Xeon).", "rev-vdW-DF2 relaxation of a slab in our DFT code (120 atoms): 128 s on 16 vCPUs (Intel Xeon).", "rev-vdW-DF2 single point on a slab in our DFT code, with a search for lower electronic states, 3 runs (120 to 137 atoms): 95 to 774 s each on 16 vCPUs (AMD EPYC, Intel Xeon).", "r²SCAN+rVV10 single point on a slab in our DFT code, with a search for lower electronic states, 2 runs (120 to 137 atoms): 394 to 472 s each on 16 vCPUs (AMD EPYC, Intel Xeon).", "optB88-vdW single point on a slab in our DFT code, with a search for lower electronic states, 2 runs (120 to 137 atoms): 124 to 296 s each on 16 vCPUs (AMD EPYC, Intel Xeon).", "RPBE single point on a slab in our DFT code, with a search for lower electronic states, 2 runs (120 to 137 atoms): 96 to 119 s each on 16 vCPUs (AMD EPYC, Intel Xeon).", "searches for saddles and their ends with a learned potential, and not DFT (137 atoms): 25 s on one shared H100.", "rev-vdW-DF2 force constants of an adsorbate by finite differences in our DFT code, 3 runs (137 atoms): 1,291 to 1,678 s each on 16 vCPUs (AMD EPYC, Intel Xeon)."]}